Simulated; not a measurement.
{"formula": "TlCdVCl6", "space_group": "C2/c", "property": "refractive index and optical absorption", "method": {"name": "r²SCAN+U+rVV10 by independent particles, moved to HSE06's gap, without excitons, local fields, phonons or spin–orbit coupling", "program": "dft", "known_error": "We have no test on magnets, and in our tests on 54 other crystals with direct gaps over 1.2 eV, it missed the refractive index measured below the gap by 3% on average."}, "notes": ["In a magnet one shift for all transitions is crude, and those within an ion's own shell, which colour many such crystals, are missing. If p, d or f levels of Tl form a band edge, spin–orbit coupling mixes them, which can brighten a weak or forbidden transition, though not one that parity forbids, and can shrink the spread between polarisations.", "The onsets share the error of HSE06's gap. In our tests on 44 magnetic insulators of 3d metals, HSE06 missed the measured gap, mostly an edge of absorption, by 0.7 eV on average, and was usually too wide.", "The remaining notes are on the crystal's structure and ground state.", "In our tests on five chlorides and bromides, the gap in r²SCAN with a U was up to 1.5 eV too narrow.", "r²SCAN+U+rVV10 can choose the wrong magnetic order, or give one to a crystal that really has none.", "With a U, an order of the d orbitals can distort a crystal far more than it really does."], "structure": {"cell": {"a": 6.58, "b": 11.393, "c": 13.36, "beta": 90.69}, "sites": [["Tl", "4a", 0, 0, 0], ["Cd", "4e", 0, 0.3335, 0.25], ["V", "4e", 0, 0.6681, 0.25], ["Cl", "8f", 0.1192, 0.4873, 0.8578], ["Cl", "8f", 0.1684, 0.1945, 0.8566], ["Cl", "8f", 0.2048, 0.1794, 0.3548]], "relaxed_in": "r²SCAN+U+rVV10 (U = 1 eV on V)", "starting_structure": "a calculated one from the Alexandria database"}, "values": {"refractive_index_at_long_wavelengths": 1.87, "electronic_permittivity": 3.51, "refractive_index_at_589_nm": 1.94, "refractive_index_at_589_nm_by_polarisation": {"at 37° from a": 1.91, "along b": 1.94, "at 37° from c": 1.96}, "birefringence_at_long_wavelengths": 0.03, "birefringence_at_589_nm": 0.051, "abbe_number": null, "onset_of_direct_absorption_at_1_per_μm_eV": 2.73, "onset_above_band_gap_eV": 0.06, "onset_of_direct_absorption_at_10_per_μm_eV": 4.23, "direct_absorption_at_589_nm_per_μm": 0, "efficiency_of_an_ideal_solar_cell_0.5_μm_thick_by_direct_absorption_percent": 7.3}, "ground_state": {"method": "r²SCAN+U+rVV10", "program": "dft", "energy_above_hull_meV_per_atom": 36, "magnetic_order": "antiferromagnetic"}, "notes_on_the_results": {"notes": ["Every transition is moved up by 1.19 eV, which makes the least direct gap 2.67 eV, as in HSE06. That is also its band gap.", "The transition across r²SCAN+U+rVV10's least direct gap is weak: its Kane energy 2|p|²/m is 0.04 eV, as a mean over polarisations. The first transition at that point whose mean Kane energy is 1 eV or more lies 2.70 eV higher.", "Some polarisation reaches 1 per μm at 2.67 eV, and at 2.79 eV all of them do, a spread of 0.12 eV. The first polarisation lies at 20° from c and the last along b, 90° apart.", "Up to 10 eV, the mean ε₂, smoothed by 0.1 eV, has peaks of 0.58 at 3.2 eV, 0.94 at 4.4 eV and 5.0 at 7.3 eV.", "The mean index rises by 0.0664 from 656 to 486 nm, for an Abbe number of 14.1, which doesn't count, since the crystal absorbs at or near those wavelengths.", "Sunlight (AM1.5G) offers 4.3 mA/cm² above the band gap of 2.67 eV, of which a film 500 nm thick on a mirror, with no reflection at its front, absorbs 3.4. With only the radiative loss of a perfect absorber with that gap, a film's efficiency would be 7.3%.", "The remaining notes are on the crystal's structure and ground state.", "The crystal's relaxation began in space group P-31c with 18 atoms in the primitive cell, and didn't keep that symmetry."]}, "run_times": {"this_property": ["HSE06 single point with band energies (36 atoms, 6 k-points, bands at 6 k-points, spin-polarised): 3.2 min on 32 vCPUs (Intel Xeon).", "r²SCAN+U+rVV10 single point with independent-particle optics (36 atoms, 48 k-points, 24-point k-mesh for the optics, 373 bands, k·p interpolation between the k-points, spin-polarised): 4.2 min on 16 vCPUs (Intel Xeon).", "r²SCAN+U+rVV10 single point with independent-particle optics (36 atoms, 48 k-points, 1 k-point for the optics, 75 empty bands, spin-polarised): 5.9 min on 16 vCPUs (Intel Xeon).", "Together these used 4.4 vCPU-hours."]}}